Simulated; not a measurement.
{"formula": "ZrCoPdIn", "space_group": "F-43m", "property": "plasma frequency and Fermi velocity", "method": {"name": "r²SCAN", "program": "The DFT code and BoltzTraP2 26.3.1", "known_error": "In our tests on 28 metals, its plasma frequencies missed the measured ones by 13% in the median and were mostly too high, most of all in the magnets Fe and FeSn, at 1.7 and 2.6 times the measured."}, "notes": ["BoltzTraP2 interpolated the bands from 144 irreducible k-points. The sums over the Fermi surface are at 300 K, without spin–orbit coupling. The plasma frequency is Drude's, unscreened. All electrons are taken to have one mean free path λ, which isn't calculated. Correlations that make electrons heavier are left out.", "These are the figures of the magnetic order that is given, and can change much with that order.", "The remaining notes are on the crystal's structure and ground state.", "r²SCAN puts the magnetic metals Cr, Fe and Co too low in energy beside many of their compounds, so one that has been made can seem unstable, most of all where that element is among its competing phases.", "r²SCAN can give a metal moments that are too large, or that the real one lacks, and can choose the wrong order."], "caution": "The crystal's structure or ground state is in some doubt; see the notes after the results.", "structure": {"cell": {"a": 6.471}, "sites": [["Zr", "4a", 0, 0, 0], ["Co", "4c", 0.25, 0.25, 0.25], ["Pd", "4d", 0.75, 0.75, 0.75], ["In", "4b", 0.5, 0.5, 0.5]], "relaxed_in": "r²SCAN", "starting_structure": "a calculated one from the Open Quantum Materials Database"}, "values": {"plasma_frequency_eV": 3.43, "rms_fermi_velocity_1e5_m_per_s": 4.73, "resistivity_times_mean_free_path_1e-16_ohm_m2": 20.2}, "ground_state": {"method": "r²SCAN", "program": "dft", "energy_above_hull_meV_per_atom": 5, "magnetic_order": "antiferromagnetic"}, "notes_on_the_results": {"notes": ["On their own k-mesh, these sums have 0.34 states per eV and atom at the Fermi level.", "The remaining notes are on the crystal's structure and ground state.", "In its magnetic order, a distortion strains the crystal by up to 0.2%, which is averaged out in the structure that is given."]}, "run_times": {"this_property": ["r²SCAN single point with band energies, 3 runs (8 atoms, 1,728 k-points, spin-polarised): from 30 s (bands at 60 k-points) to 57 s (bands at 320 k-points) on 16 vCPUs (AMD EPYC), summing to 2.1 min.", "BoltzTraP2, band interpolation and Boltzmann transport, 2 runs (8 atoms, 8 bands): 4 s (60 irreducible k-points) and 5 s (144 irreducible k-points) on 4 vCPUs (Intel Xeon).", "Together these used 35 vCPU-minutes."]}}